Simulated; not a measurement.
{"formula": "As2Te3", "space_group": "C2/m", "property": "core-level binding energy in X-ray photoemission", "of": {"line": "Te 3d5/2"}, "method": {"name": "HSE06 without the valence electrons' spin–orbit coupling, with a core electron taken out of one atom in a supercell of 50 atoms, and the valence electrons relaxed (ΔSCF)", "program": "dft", "known_error": "In our tests without moments, this calculation in HSE06 put 15 measured lines of elements past Ti too low by 0.4 to 2.8 eV, so only differences between one element's crystals should be set against measurements."}, "notes": ["The hole leaves the supercell charged. The DFT code adds 0.06 eV for its periodic images, with the electrons' permittivity of 17.4 to 39.7 that it gives in r²SCAN.", "Counted from the valence band's top, an energy tells as much of that top as of the atom's charge, and a spectrum that is counted from the Fermi level would lie higher.", "If the valence band's top is mainly of the p states of Te, spin–orbit coupling would raise it, and the energy with it, by tenths of an eV.", "The sites of Te are numbered as the structure lists them, and a value without a site is the mean over its atoms.", "The energies are the calculation's own, with no measured line to set their scale. In the supercell, the DFT code's search for a lower state of the electrons was off. Satellites, vibrations and surfaces are left out.", "The remaining notes are on the crystal's structure and ground state.", "Without spin–orbit coupling, a narrow gap in r²SCAN+rVV10 of a compound of Sb, Te, Hg or Tl can be too wide as well as too narrow.", "With spin–orbit coupling a gap in r²SCAN+rVV10 is usually too narrow, so it needn't be nearer the real one than the gap without."], "values": {"binding_energy_from_the_valence_band_top_eV": 569.28, "binding_energy_from_the_valence_band_top_by_site_eV": {"Te1": 569.18, "Te2": 569.27, "Te3": 569.39}, "counted_from": "the valence band's top"}, "structure": {"cell": {"a": 14.624, "b": 4.022, "c": 9.994, "beta": 94.77}, "sites": [["As", "4i", 0.1179, 0, 0.4386], ["As", "4i", 0.295, 0, 0.8586], ["Te", "4i", 0.1284, 0, 0.9681], ["Te", "4i", 0.2787, 0, 0.336], ["Te", "4i", 0.465, 0, 0.712]], "relaxed_in": "r²SCAN+rVV10", "starting_structure": "a measured one from the Crystallography Open Database"}, "ground_state": {"method": "r²SCAN+rVV10", "program": "dft", "energy_above_hull_meV_per_atom": 0, "magnetic_order": "none"}, "notes_on_the_results": {"notes": ["The same calculation in plain r²SCAN gives a mean of 572.10 eV. Part of that difference is the core's own, and alike in all of the element's crystals."]}, "run_times": {"this_property": ["HSE06 single point (10 atoms, 30 k-points): 20 s on 16 vCPUs (AMD EPYC).", "r²SCAN DFPT permittivity and Born charges with their ground state (10 atoms, 120 k-points, 450-point k-mesh for the density and further k-points of its own for the field's response): 2.4 min on 16 vCPUs (AMD EPYC).", "pydefect, image-charge correction: 2 s on 4 vCPUs (Intel Xeon).", "HSE06 ΔSCF core-level binding energy from a ground state and a spin-polarised core-hole run, 3 runs (50 atoms, 6 k-points): 44 to 64 min each on 32 vCPUs (Intel Xeon), summing to 2.7 h.", "r²SCAN+rVV10 single point (10 atoms, 30 k-points): 9 s on 4 vCPUs (AMD EPYC).", "r²SCAN single point (10 atoms, 30 k-points): 10 s on 4 vCPUs (AMD EPYC).", "r²SCAN ΔSCF core-level binding energy from a ground state and a spin-polarised core-hole run, 3 runs (50 atoms, 6 k-points): 2.1 to 2.7 min each on 16 vCPUs (AMD EPYC), summing to 7.1 min.", "Together these used 88 vCPU-hours."]}}